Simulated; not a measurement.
{"formula": "Sr3Ce2ZrP6", "space_group": "C2/m", "property": "orbital make-up of the electronic states", "method": {"name": "r²SCAN+rVV10, with Löwdin's projections of the states", "program": "our DFT code", "known_error": "In our tests on 61 crystals, our DFT code and VASP agreed within 0.05 eV on a centre and 1 point on a share nine times in ten, but another choice of orbitals often changes a share by 10 to 60% of itself, and typically moves a centre by 0.1 eV, or by 0.3 for an early metal's d and 0.7 for a metal's p."}, "notes": ["Our DFT code projects the states on free atoms' orbitals, made orthogonal by Löwdin's method, and our own script averages over energy, so counts and shares are approximate.", "A shell's centre is the mean energy of the middle 80% of its filled states, over all its element's atoms, and its marks are the means around their 10% and 90% points. Its count includes its share of the bonds, so a formally empty shell has one too.", "The shares of the highest filled and the lowest empty state are means over any states that are degenerate with them. Those within 0.3 eV can differ, since a flatter band nearby can outweigh that state.", "The rest of the states lies in shells that aren't named, such as most elements' outer s, or in no orbital, as between the atoms. Most metals' empty p shells aren't projected on, so their neighbours' counts and shares take in part of that weight.", "The empty d shell of Sr is projected on for the shares, and not for the counts.", "The d shells of Sr and Ce are wide enough to take in part of the neighbours' states, so their weight in the filled states can be too high.", "These states are calculated without spin–orbit coupling, which would split Ce 4f.", "The remaining notes are on the crystal's structure and ground state.", "r²SCAN leaves the 4f electron of trivalent Ce at the Fermi level, which can make an insulator a metal. A partly filled 4f shell has several states in r²SCAN, and a calculation can end in one that is up to 0.1 eV per atom above the lowest."], "caution": "The crystal's structure or ground state is in some doubt; see the notes after the results.", "values": {"filled_shells": {"Ce 5d": {"electrons_per_atom": 2.3, "centre_eV": null, "lower_mark_eV": null, "upper_mark_eV": -0.9}, "Ce 4f": {"electrons_per_atom": 1.0, "centre_eV": -0.62, "lower_mark_eV": -1.7, "upper_mark_eV": -0.2}, "Zr 4d": {"electrons_per_atom": 2.7, "centre_eV": null, "lower_mark_eV": null, "upper_mark_eV": -1.2}, "P 3p": {"electrons_per_atom": 4.2, "centre_eV": -1.5, "lower_mark_eV": -2.7, "upper_mark_eV": -0.5}}, "shares_within_0.3_eV_of_the_valence_band_top_percent": {"P 3p": 58, "Ce 4f": 30, "Sr 4d": 6, "Ce 5d": 3, "Zr 4d": 1, "the rest": 2}, "shares_within_0.3_eV_of_the_conduction_band_bottom_percent": {"Ce 4f": 88, "Sr 4d": 4, "Zr 4d": 3, "Ce 5d": 3, "P 3p": 1, "the rest": 1}, "shares_of_the_highest_filled_state_percent": {"P 3p": 51, "Ce 4f": 48, "the rest": 1}, "shares_of_the_lowest_empty_state_percent": {"Sr 4d": 39, "Ce 5d": 28, "Zr 4d": 22, "Ce 4f": 5, "P 3p": 3, "the rest": 4}}, "structure": {"cell": {"a": 7.122, "b": 12.336, "c": 7.295, "beta": 109.02}, "sites": [["Sr", "2a", 0, 0, 0], ["Sr", "4g", 0, 0.332, 0], ["Ce", "4h", 0, 0.1664, 0.5], ["Zr", "2d", 0, 0.5, 0.5], ["P", "4i", 0.2509, 0, 0.7156], ["P", "8j", 0.2324, 0.3393, 0.7154]], "relaxed_in": "r²SCAN+rVV10", "starting_structure": "a calculated one from the Alexandria database"}, "ground_state": {"method": "r²SCAN+rVV10", "program": "our DFT code", "energy_above_hull_meV_per_atom": 6, "magnetic_order": "none"}, "notes_on_the_results": {"notes": ["Part of Ce 5d lies far down, among the s bands, which pull its lower mark down to −9.0 eV, and can pull its centre too, which comes out at −2.67 eV, so neither is given as a value.", "Part of Zr 4d lies far down, among the s bands, which pull its lower mark down to −6.8 eV, and can pull its centre too, which comes out at −2.18 eV, so neither is given as a value.", "Energies are from the valence-band top, and states are counted down to −12 eV, or −17 for Ce 5d, Zr 4d and P 3p. A shell may have gaps between its marks, so its centre is a mean and needn't be a level. Weight in a distant band can pull a mark far out, and the centre too.", "The remaining notes are on the crystal's structure and ground state.", "At its size, the gap in r²SCAN+rVV10 is typically 20 to 40% too narrow, by our tests, and can be under half the real one.", "Its Ce comes out tetravalent, with no moment, which is doubtful in a compound without N, O, F or Cl: in our tests Ce was trivalent in all 30 such compounds that had a gap and a measured structure, though most of their formulas ask for that. So the real crystal, if it exists, may have moments on Ce, and then a narrower gap or none, whatever the method's usual error."]}, "run_times": {"this_property": ["Our DFT code, r²SCAN+rVV10 single point with density of states, 2 runs (12 atoms, 5×5×5 k-mesh, 800-point k-mesh for the density of states): 26 to 30 s each on 16 vCPUs (AMD EPYC).", "Of these, the runs added for the analysis of the shells (methods run: r²SCAN+rVV10) used 6.9 vCPU-minutes.", "Of these, the runs added for the analysis of the band edges (methods run: r²SCAN+rVV10) used 8.0 vCPU-minutes.", "A calculation may also rest on runs that weren't added for it."]}}